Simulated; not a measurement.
{"formula": "Hg3VO2F6", "space_group": "C2/m", "property": "magnetic ordering temperature, exchange couplings and magnons", "method": {"name": "r²SCAN+U+rVV10 (U = 1 eV on V) fit to collinear orders' energies, with a classical Monte Carlo", "program": "The DFT code and UppASD 6.0.2", "known_error": "On oxides and fluorides with a U it was mostly too low, and came within a quarter of the measured ordering temperature for 7 of 9 in our first test but only 1 of 11 in a second, where it gave 0.1 to 2 times the measured one, and it was far too high for a ferromagnetic iodide."}, "notes": ["These values belong to the calculated collinear order, which may well not be the real one, and another order would have others.", "The couplings are from the energies of collinear orders, with the relaxed crystal held. 10 runs were made, in cells of up to 24 atoms. The k-meshes have 56 to 72 points.", "The model leaves out anisotropy, which can hold a collinear order against a small gain.", "The Curie–Weiss temperature is much rougher than an ordering temperature, and can have the wrong sign where couplings compete.", "A coupling's neighbours are the number of such pairs that an atom of its first site has, on average.", "With the same couplings, quantum spins S would have mean-field and Curie–Weiss temperatures (S + 1)/S times as large as these classical ones.", "With a U the couplings and magnons may still be too strong. Classical spins order too low, which can hide that in the temperature.", "The values leave out spin–orbit coupling.", "The remaining notes are on the crystal's structure and ground state.", "In our tests on five chlorides and bromides, the gap in r²SCAN with a U was up to 1.5 eV too narrow. We have tested no fluoride, whose gap may be several eV too narrow.", "r²SCAN+U+rVV10 can choose the wrong magnetic order, or give one to a crystal that really has none.", "A U can give moments to a compound with one d electron that really has none, as it does the metal SrVO₃, and VO₂, whose ions really pair."], "caution": "Some of these results are doubtful; see the notes after them.", "values": {"curie_temperature_K": null, "mean_field_temperature_K": null, "curie_weiss_temperature_K": -0.72, "model_keeps_the_order": false, "magnon_bandwidth_meV": null, "mean_spins_with_what_they_induce_μB": {"V": 1.0}, "chief_couplings": [{"pair": "V–V", "distance_Å": 4.52, "neighbours": 2, "J_meV": -0.13}, {"pair": "V–V", "distance_Å": 6.84, "neighbours": 2, "J_meV": -0.01}, {"pair": "V–V", "distance_Å": 7.01, "neighbours": 4, "J_meV": 0.01}, {"pair": "V–V", "distance_Å": 7.36, "neighbours": 4, "J_meV": 0.02}, {"pair": "V–V", "distance_Å": 8.2, "neighbours": 4, "J_meV": -0.01}]}, "structure": {"cell": {"a": 12.231, "b": 6.838, "c": 4.522, "beta": 106.14}, "sites": [["Hg", "2a", 0, 0, 0], ["Hg", "4e", 0.25, 0.25, 0], ["V", "2d", 0, 0.5, 0.5], ["O", "4i", 0.1696, 0, 0.0695], ["F", "4i", 0.4099, 0, 0.0948], ["F", "8j", 0.0926, 0.3023, 0.4285]], "relaxed_in": "r²SCAN+U+rVV10 (U = 1 eV on V)", "starting_structure": "a calculated one from the Alexandria database"}, "ground_state": {"method": "r²SCAN+U+rVV10", "program": "dft", "energy_above_hull_meV_per_atom": 25, "magnetic_order": "ferromagnetic", "kind_of_order_is_decided_in_this_method": false}, "notes_on_the_results": {"notes": ["They are fitted to E = −Σ J e·e over pairs of unit vectors, so a positive J favours parallel spins. There are 5 couplings, out to 8.2 Å, which take in those of longer bonds. They have as many terms as there are energies, so nothing tests the fit. One of the orders lies 0.27 meV per spin below the calculated order.", "All of one atom's couplings add up to: V −0.19 meV.", "Cooled in UppASD, the model ends in another collinear order, 0.27 meV per spin below this order. In that state the V–V pairs at 4.52 Å that are parallel in this order have a mean cosine of −1.00, and the V–V pairs at 8.20 Å that are parallel in this order have a mean cosine of −1.00.", "In a classical Monte Carlo (UppASD) the cooled state orders at 0.84 K, against 1.4 K in mean field. Since that state isn't the collinear order that was calculated, neither of its temperatures is given as a value.", "The remaining notes are on the crystal's structure and ground state.", "The crystal lies 25 meV per atom above another structure of this formula, one from our own calculations in space group R-3m.", "The magnetic order is undecided, since the lowest states are too close to rank with confidence."]}, "run_times": {"this_property": ["r²SCAN+U+rVV10 single point, 10 runs (24 atoms, spin-polarised): from 18 s (72 k-points) to 39 s (56 k-points) on 16 vCPUs (Intel Xeon), summing to 4.2 min.", "UppASD, classical Heisenberg Monte Carlo temperature scan with the model's ground state (1 spin and 8 couplings per cell, supercells of some thousands of spins): 41 s on 16 vCPUs (AMD EPYC).", "Together these used 79 vCPU-minutes."]}}